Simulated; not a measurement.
{"series": "XPS lines: the dangling bonds of one stack, in a stack of HfSiO₄ on Si(001)", "what_changes": "its site. The atom with the hole differs too, as each member says", "about": "These values are gathered from the members' own records, and the series may have further members that aren't given here. A pair of members is compared in the methods that have both. The methods disagree on it if two put it in opposite orders, each by more than any stated margin, and it's otherwise too close to tell if one is within that margin. Signs are counted likewise. A percentage is null where the mean size is within the margin. Agreement between methods doesn't show that they're right.", "quantities": [{"quantity": "the change that the defect makes in an atom's O 1s binding energy, in eV, with the defect in charge −1", "methods_and_checks": ["XPS binding energies by ΔSCF in VASP 6.6.1, with plane waves to 420 eV and PAW potentials, in the screened hybrid HSE06, the meta-GGA r²SCAN and the GGA PBEsol, each self-consistent. A binding energy is the total energy with one core electron taken from one atom, less the ground state's, with the atoms held. The valence electrons relax about the hole. The hole is spherical and has no spin, and the other core electrons are frozen, so there are no multiplets, spin–orbit splittings, satellites or widths. The structures were relaxed beforehand in our DFT code's HSE06. The runs have the one k-point (¼, ¼, ¼). The electron leaves the cell, and the hole's periodic images are removed by this study's own solution of Komsa and Pasquarello's model, with the layers' calculated optical permittivities. That leaves a lone hole at its nearest interface, with the thick layer on each side going on for ever, and with any layer of under 8.5 Å between them as it is. No layer has free carriers. The defect has the lowest form that a search found near its site, from starts that were built by rule or proposed by learned potentials. It's named as it was built, and its bonds show what it became. Only a few of the added and near atoms have a hole. Most near ones were picked for a bond to an added atom or for the largest change of their potential in our DFT code, so they aren't typical. Each charge has the spin that a search for lower electronic states found in our DFT code, and keeps it with the hole. Of the charges that stayed at the defect, those given are up to three that HSE06 has lowest as the Fermi level crosses the gap of Si, with the one at its top, and the neutral one of a bare O vacancy. None under −4 was tried, and those over +4 only for some impurities and added protons. The defect's own images are removed by that model too, with static permittivities, and its cell is lined up with the clean stack at the far atoms. Each binding energy is calculated as a difference from the same line in a gas, and put on an absolute scale by the measured O 1s at 539.9 eV in H₂O (as given in Huang, J. Chem. Theory Comput., 20, 7990, 2024). A shift uses no measured value. The valence edge of Si is its bulk's, at the layer's middle in the clean stack, in each functional's own bands, and a crystal's includes spin–orbit coupling. Its distance from this cell's last filled level is our DFT code's, with r²SCAN's for PBEsol. A measurement from the Fermi level is higher by that level's height over the edge. Against measurements, this study's HSE06 values (r²SCAN's at metals) were off on average by 0.32 eV (28.4%) in 55 shifts of atoms at interfaces or defects (with the right sign in 50 of the 51 of 0.3 eV or more), 0.33 eV (12.1%) in 16 shifts between layers (with the right sign in 16 of the 16 of 0.3 eV or more) and 0.42 eV (42% of a typical shift of 1 eV) in 38 lines counted from another element's or from a metal's Fermi level. Our marks are 25% with nine right signs in ten for each of the first two groups, and 0.5 eV for the third. By those, the first misses. Without GeO₂'s values, whose miss led us to change Ge's PAW file, the first group was 0.29 eV (26.6%) off, and the first misses. 49 more measured values have no calculated one. A measured peak's assignment to a bonding is itself often inferred, and some were measured on another shell, as Ga's and Ge's 3d. Of the shifts in the first two groups, O's 12 were 0.50 eV (32.1%) off. As a test of the frozen core, HSE06's shifts between gas molecules were set against all-electron ΔSCF in PySCF: O 1s was, on average over 15 shifts, 0.02 eV (1%) off. Each value is one atom's, in one small model, and atoms of one bonding differ by a few tenths of an eV in a glass. The core is frozen but for the hole."], "members": [{"member": "a dangling bond on Si, backed by three Si (built at H114), 0.3 Å into the Si from interface 1: O106, 4.2 Å from the defect's centre, with bonds to two Si", "HSE06": -0.34, "r²SCAN": -0.32, "PBEsol": -0.27}, {"member": "a dangling bond on Si, backed by three Si (built at H126), 0.2 Å into the Si from interface 2: O118, 4.1 Å from the defect's centre, with bonds to two Si", "HSE06": -0.37, "r²SCAN": -0.35, "PBEsol": -0.3}, {"member": "a dangling bond on Si, backed by two Si and one O (built at H108), 0.3 Å into the Si from interface 1: O107, 1.8 Å from the defect's centre, with bonds to two Si and one Hf", "HSE06": -0.62, "r²SCAN": -0.6, "PBEsol": -0.5}], "agreement": {"margin": 0.1, "all methods": {"on_each_member's_sign": {"agree": 3, "disagree": 0}, "on_each_pair's_order": {"agree": 2, "disagree": 0, "too_close_to_tell": 1}}, "r²SCAN against HSE06": {"on_each_member's_sign": {"agree": 3, "disagree": 0}, "on_each_pair's_order": {"agree": 2, "disagree": 0, "too_close_to_tell": 1}, "mean_difference": 0.02, "mean_absolute_difference_as_percent_of_the_mean_size": 4.5, "mean_absolute_difference_in_changes_between_members_as_percent_of_their_mean_size": 0.0}, "PBEsol against HSE06": {"on_each_member's_sign": {"agree": 3, "disagree": 0}, "on_each_pair's_order": {"agree": 2, "disagree": 0, "too_close_to_tell": 1}, "mean_difference": 0.0867, "mean_absolute_difference_as_percent_of_the_mean_size": 19.5, "mean_absolute_difference_in_changes_between_members_as_percent_of_their_mean_size": 17.9}}}, {"quantity": "the change that the defect makes in an atom's Si 2p binding energy, in eV, with the defect in charge −1", "methods_and_checks": ["XPS binding energies by ΔSCF in VASP 6.6.1, with plane waves to 420 eV and PAW potentials, in the screened hybrid HSE06, the meta-GGA r²SCAN and the GGA PBEsol, each self-consistent. A binding energy is the total energy with one core electron taken from one atom, less the ground state's, with the atoms held. The valence electrons relax about the hole. The hole is spherical and has no spin, and the other core electrons are frozen, so there are no multiplets, spin–orbit splittings, satellites or widths. The structures were relaxed beforehand in our DFT code's HSE06. The runs have the one k-point (¼, ¼, ¼). The electron leaves the cell, and the hole's periodic images are removed by this study's own solution of Komsa and Pasquarello's model, with the layers' calculated optical permittivities. That leaves a lone hole at its nearest interface, with the thick layer on each side going on for ever, and with any layer of under 8.5 Å between them as it is. No layer has free carriers. The defect has the lowest form that a search found near its site, from starts that were built by rule or proposed by learned potentials. It's named as it was built, and its bonds show what it became. Only a few of the added and near atoms have a hole. Most near ones were picked for a bond to an added atom or for the largest change of their potential in our DFT code, so they aren't typical. Each charge has the spin that a search for lower electronic states found in our DFT code, and keeps it with the hole. Of the charges that stayed at the defect, those given are up to three that HSE06 has lowest as the Fermi level crosses the gap of Si, with the one at its top, and the neutral one of a bare O vacancy. None under −4 was tried, and those over +4 only for some impurities and added protons. The defect's own images are removed by that model too, with static permittivities, and its cell is lined up with the clean stack at the far atoms. Each binding energy is calculated as a difference from the same line in a gas, and put on an absolute scale by the measured Si 2p at 107.3 eV in SiH₄ (as given in Ozaki, arXiv:1607.05544, 2016). A shift uses no measured value. The valence edge of Si is its bulk's, at the layer's middle in the clean stack, in each functional's own bands, and a crystal's includes spin–orbit coupling. Its distance from this cell's last filled level is our DFT code's, with r²SCAN's for PBEsol. A measurement from the Fermi level is higher by that level's height over the edge. Against measurements, this study's HSE06 values (r²SCAN's at metals) were off on average by 0.32 eV (28.4%) in 55 shifts of atoms at interfaces or defects (with the right sign in 50 of the 51 of 0.3 eV or more), 0.33 eV (12.1%) in 16 shifts between layers (with the right sign in 16 of the 16 of 0.3 eV or more) and 0.42 eV (42% of a typical shift of 1 eV) in 38 lines counted from another element's or from a metal's Fermi level. Our marks are 25% with nine right signs in ten for each of the first two groups, and 0.5 eV for the third. By those, the first misses. Without GeO₂'s values, whose miss led us to change Ge's PAW file, the first group was 0.29 eV (26.6%) off, and the first misses. 49 more measured values have no calculated one. A measured peak's assignment to a bonding is itself often inferred, and some were measured on another shell, as Ga's and Ge's 3d. Of the shifts in the first two groups, Si's 36 were 0.20 eV (10.8%) off. As a test of the frozen core, HSE06's shifts between gas molecules were set against all-electron ΔSCF in PySCF: Si 2p was, on average over 5 shifts, 0.26 eV (12%) too large. Each value is one atom's, in one small model, and atoms of one bonding differ by a few tenths of an eV in a glass. The core is frozen but for the hole."], "members": [{"member": "a dangling bond on Si, backed by three Si (built at H114), 0.3 Å into the Si from interface 1: Si103, 0.0 Å from the defect's centre, with bonds to three Si", "HSE06": -1.39, "r²SCAN": -1.36, "PBEsol": -1.14}, {"member": "a dangling bond on Si, backed by three Si (built at H126), 0.2 Å into the Si from interface 2: Si8, 0.0 Å from the defect's centre, with bonds to three Si", "HSE06": -1.41, "r²SCAN": -1.38, "PBEsol": -1.16}, {"member": "a dangling bond on Si, backed by two Si and one O (built at H108), 0.3 Å into the Si from interface 1: Si97, 0.0 Å from the defect's centre, with bonds to two Si and one O", "HSE06": -1.49, "r²SCAN": -1.49, "PBEsol": -1.24}], "agreement": {"margin": 0.1, "all methods": {"on_each_member's_sign": {"agree": 3, "disagree": 0}, "on_each_pair's_order": {"agree": 0, "disagree": 0, "too_close_to_tell": 3}}, "r²SCAN against HSE06": {"on_each_member's_sign": {"agree": 3, "disagree": 0}, "on_each_pair's_order": {"agree": 0, "disagree": 0, "too_close_to_tell": 3}, "mean_difference": 0.02, "mean_absolute_difference_as_percent_of_the_mean_size": 1.4, "mean_absolute_difference_in_changes_between_members_as_percent_of_their_mean_size": null}, "PBEsol against HSE06": {"on_each_member's_sign": {"agree": 3, "disagree": 0}, "on_each_pair's_order": {"agree": 0, "disagree": 0, "too_close_to_tell": 3}, "mean_difference": 0.25, "mean_absolute_difference_as_percent_of_the_mean_size": 17.5, "mean_absolute_difference_in_changes_between_members_as_percent_of_their_mean_size": null}}}, {"quantity": "the change that the defect makes in an atom's O 1s binding energy, in eV, with the defect in charge 0", "methods_and_checks": ["XPS binding energies by ΔSCF in VASP 6.6.1, with plane waves to 420 eV and PAW potentials, in the screened hybrid HSE06, the meta-GGA r²SCAN and the GGA PBEsol, each self-consistent. A binding energy is the total energy with one core electron taken from one atom, less the ground state's, with the atoms held. The valence electrons relax about the hole. The hole is spherical and has no spin, and the other core electrons are frozen, so there are no multiplets, spin–orbit splittings, satellites or widths. The structures were relaxed beforehand in our DFT code's HSE06. The runs have the one k-point (¼, ¼, ¼). The electron leaves the cell, and the hole's periodic images are removed by this study's own solution of Komsa and Pasquarello's model, with the layers' calculated optical permittivities. That leaves a lone hole at its nearest interface, with the thick layer on each side going on for ever, and with any layer of under 8.5 Å between them as it is. No layer has free carriers. The defect has the lowest form that a search found near its site, from starts that were built by rule or proposed by learned potentials. It's named as it was built, and its bonds show what it became. Only a few of the added and near atoms have a hole. Most near ones were picked for a bond to an added atom or for the largest change of their potential in our DFT code, so they aren't typical. Each charge has the spin that a search for lower electronic states found in our DFT code, and keeps it with the hole. Of the charges that stayed at the defect, those given are up to three that HSE06 has lowest as the Fermi level crosses the gap of Si, with the one at its top, and the neutral one of a bare O vacancy. None under −4 was tried, and those over +4 only for some impurities and added protons. The defect's own images are removed by that model too, with static permittivities, and its cell is lined up with the clean stack at the far atoms. Each binding energy is calculated as a difference from the same line in a gas, and put on an absolute scale by the measured O 1s at 539.9 eV in H₂O (as given in Huang, J. Chem. Theory Comput., 20, 7990, 2024). A shift uses no measured value. The valence edge of Si is its bulk's, at the layer's middle in the clean stack, in each functional's own bands, and a crystal's includes spin–orbit coupling. Its distance from this cell's last filled level is our DFT code's, with r²SCAN's for PBEsol. A measurement from the Fermi level is higher by that level's height over the edge. Against measurements, this study's HSE06 values (r²SCAN's at metals) were off on average by 0.32 eV (28.4%) in 55 shifts of atoms at interfaces or defects (with the right sign in 50 of the 51 of 0.3 eV or more), 0.33 eV (12.1%) in 16 shifts between layers (with the right sign in 16 of the 16 of 0.3 eV or more) and 0.42 eV (42% of a typical shift of 1 eV) in 38 lines counted from another element's or from a metal's Fermi level. Our marks are 25% with nine right signs in ten for each of the first two groups, and 0.5 eV for the third. By those, the first misses. Without GeO₂'s values, whose miss led us to change Ge's PAW file, the first group was 0.29 eV (26.6%) off, and the first misses. 49 more measured values have no calculated one. A measured peak's assignment to a bonding is itself often inferred, and some were measured on another shell, as Ga's and Ge's 3d. Of the shifts in the first two groups, O's 12 were 0.50 eV (32.1%) off. As a test of the frozen core, HSE06's shifts between gas molecules were set against all-electron ΔSCF in PySCF: O 1s was, on average over 15 shifts, 0.02 eV (1%) off. Each value is one atom's, in one small model, and atoms of one bonding differ by a few tenths of an eV in a glass. The core is frozen but for the hole."], "members": [{"member": "a dangling bond on Si, backed by three Si (built at H114), 0.7 Å into the Si from interface 1: O106, 4.1 Å from the defect's centre, with bonds to two Si", "HSE06": 0.01, "r²SCAN": 0.01, "PBEsol": 0.01}, {"member": "a dangling bond on Si, backed by three Si (built at H126), 0.6 Å into the Si from interface 2: O118, 4.1 Å from the defect's centre, with bonds to two Si", "HSE06": 0.01, "r²SCAN": 0.01, "PBEsol": 0.01}, {"member": "a dangling bond on Si, backed by two Si and one O (built at H108), 0.7 Å into the Si from interface 1: O107, 1.7 Å from the defect's centre, with bonds to two Si", "HSE06": -0.08, "r²SCAN": -0.08, "PBEsol": -0.09}, {"member": "a dangling bond on Si, backed by two Si and one O (built at H120), 0.6 Å into the Si from interface 2: O117, 1.7 Å from the defect's centre, with bonds to two Si", "HSE06": -0.09, "r²SCAN": -0.09, "PBEsol": -0.09}], "agreement": {"margin": 0.1, "all methods": {"on_each_member's_sign": {"agree": 0, "disagree": 0, "too_close_to_tell": 4}, "on_each_pair's_order": {"agree": 0, "disagree": 0, "too_close_to_tell": 6}}, "r²SCAN against HSE06": {"on_each_member's_sign": {"agree": 0, "disagree": 0, "too_close_to_tell": 4}, "on_each_pair's_order": {"agree": 0, "disagree": 0, "too_close_to_tell": 6}, "mean_difference": 0.0, "mean_absolute_difference_as_percent_of_the_mean_size": null, "mean_absolute_difference_in_changes_between_members_as_percent_of_their_mean_size": null}, "PBEsol against HSE06": {"on_each_member's_sign": {"agree": 0, "disagree": 0, "too_close_to_tell": 4}, "on_each_pair's_order": {"agree": 0, "disagree": 0, "too_close_to_tell": 6}, "mean_difference": -0.0025, "mean_absolute_difference_as_percent_of_the_mean_size": null, "mean_absolute_difference_in_changes_between_members_as_percent_of_their_mean_size": null}}}, {"quantity": "the change that the defect makes in an atom's O 1s binding energy, in eV, with the defect in charge +1", "methods_and_checks": ["XPS binding energies by ΔSCF in VASP 6.6.1, with plane waves to 420 eV and PAW potentials, in the screened hybrid HSE06, the meta-GGA r²SCAN and the GGA PBEsol, each self-consistent. A binding energy is the total energy with one core electron taken from one atom, less the ground state's, with the atoms held. The valence electrons relax about the hole. The hole is spherical and has no spin, and the other core electrons are frozen, so there are no multiplets, spin–orbit splittings, satellites or widths. The structures were relaxed beforehand in our DFT code's HSE06. The runs have the one k-point (¼, ¼, ¼). The electron leaves the cell, and the hole's periodic images are removed by this study's own solution of Komsa and Pasquarello's model, with the layers' calculated optical permittivities. That leaves a lone hole at its nearest interface, with the thick layer on each side going on for ever, and with any layer of under 8.5 Å between them as it is. No layer has free carriers. The defect has the lowest form that a search found near its site, from starts that were built by rule or proposed by learned potentials. It's named as it was built, and its bonds show what it became. Only a few of the added and near atoms have a hole. Most near ones were picked for a bond to an added atom or for the largest change of their potential in our DFT code, so they aren't typical. Each charge has the spin that a search for lower electronic states found in our DFT code, and keeps it with the hole. Of the charges that stayed at the defect, those given are up to three that HSE06 has lowest as the Fermi level crosses the gap of Si, with the one at its top, and the neutral one of a bare O vacancy. None under −4 was tried, and those over +4 only for some impurities and added protons. The defect's own images are removed by that model too, with static permittivities, and its cell is lined up with the clean stack at the far atoms. Each binding energy is calculated as a difference from the same line in a gas, and put on an absolute scale by the measured O 1s at 539.9 eV in H₂O (as given in Huang, J. Chem. Theory Comput., 20, 7990, 2024). A shift uses no measured value. The valence edge of Si is its bulk's, at the layer's middle in the clean stack, in each functional's own bands, and a crystal's includes spin–orbit coupling. Its distance from this cell's last filled level is our DFT code's, with r²SCAN's for PBEsol. A measurement from the Fermi level is higher by that level's height over the edge. Against measurements, this study's HSE06 values (r²SCAN's at metals) were off on average by 0.32 eV (28.4%) in 55 shifts of atoms at interfaces or defects (with the right sign in 50 of the 51 of 0.3 eV or more), 0.33 eV (12.1%) in 16 shifts between layers (with the right sign in 16 of the 16 of 0.3 eV or more) and 0.42 eV (42% of a typical shift of 1 eV) in 38 lines counted from another element's or from a metal's Fermi level. Our marks are 25% with nine right signs in ten for each of the first two groups, and 0.5 eV for the third. By those, the first misses. Without GeO₂'s values, whose miss led us to change Ge's PAW file, the first group was 0.29 eV (26.6%) off, and the first misses. 49 more measured values have no calculated one. A measured peak's assignment to a bonding is itself often inferred, and some were measured on another shell, as Ga's and Ge's 3d. Of the shifts in the first two groups, O's 12 were 0.50 eV (32.1%) off. As a test of the frozen core, HSE06's shifts between gas molecules were set against all-electron ΔSCF in PySCF: O 1s was, on average over 15 shifts, 0.02 eV (1%) off. Each value is one atom's, in one small model, and atoms of one bonding differ by a few tenths of an eV in a glass. The core is frozen but for the hole."], "members": [{"member": "a dangling bond on Si, backed by three Si (built at H114), 1.0 Å into the Si from interface 1: O106, 4.1 Å from the defect's centre, with bonds to two Si", "HSE06": 0.35, "r²SCAN": 0.25, "PBEsol": 0.19}, {"member": "a dangling bond on Si, backed by three Si (built at H126), 1.0 Å into the Si from interface 2: O118, 4.1 Å from the defect's centre, with bonds to two Si", "HSE06": 0.39, "r²SCAN": 0.38, "PBEsol": 0.33}, {"member": "a dangling bond on Si, backed by two Si and one O (built at H108), 1.1 Å into the Si from interface 1: O107, 1.6 Å from the defect's centre, with bonds to two Si", "HSE06": 0.5, "r²SCAN": 0.35, "PBEsol": 0.28}, {"member": "a dangling bond on Si, backed by two Si and one O (built at H120), 1.0 Å into the Si from interface 2: O117, 1.6 Å from the defect's centre, with bonds to two Si", "HSE06": 0.78, "r²SCAN": 0.6}], "agreement": {"margin": 0.1, "all methods": {"on_each_member's_sign": {"agree": 4, "disagree": 0}, "on_each_pair's_order": {"agree": 3, "disagree": 0, "too_close_to_tell": 3}}, "r²SCAN against HSE06": {"on_each_member's_sign": {"agree": 4, "disagree": 0}, "on_each_pair's_order": {"agree": 3, "disagree": 0, "too_close_to_tell": 3}, "mean_difference": -0.11, "mean_absolute_difference_as_percent_of_the_mean_size": 21.8, "mean_absolute_difference_in_changes_between_members_as_percent_of_their_mean_size": 40.0}, "PBEsol against HSE06": {"on_each_member's_sign": {"agree": 3, "disagree": 0}, "on_each_pair's_order": {"agree": 0, "disagree": 0, "too_close_to_tell": 3}, "mean_difference": -0.147, "mean_absolute_difference_as_percent_of_the_mean_size": 35.5, "mean_absolute_difference_in_changes_between_members_as_percent_of_their_mean_size": 106.7}}}]}